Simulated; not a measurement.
{"material": "amorphous Fe₅₇B₂₅Hf₁₈", "nominal_atomic_percent": {"B": 25.0, "Fe": 57.0, "Hf": 18.0}, "how_its_cells_were_made": "The learned potential PET-OMat-S 1.0 cooled 4 melts of about 100 atoms (starting temperature 3700 to 4300 K) at 100 to 120 K/ps, with its pressure corrected to DFT's, to 45% of their starting temperature, and then to 300 K in a few ps. VASP, in r²SCAN at one k-point, with collinear spin from a ferromagnetic start, then relaxed each glass's atoms and volume at 0 K. So fast a quench leaves more disorder than a real glass has, and the composition may really crystallise or unmix.", "cell": "Number 1 of 4. One cell's values scatter about the glass's.", "atoms_in_the_cell": {"B": 24, "Fe": 56, "Hf": 18}, "structure": {"method": "A learned potential's quench, relaxed in r²SCAN by VASP.", "cubic_cell_side_angstrom": 10.51, "positions_angstrom": {"B": [[10.29, 2.67, 8.53], [0.9, 7.37, 0.53], [7.89, 1.65, 10.27], [4.9, 7.52, 5.16], [4.09, 0.8, 8.93], [9.8, 4.67, 2.1], [9.34, 7.72, 3.44], [9.5, 1.95, 3.78], [7.51, 9.8, 6.73], [8.91, 3.59, 3.29], [3.29, 3.72, 10.21], [5.01, 0.47, 2.95], [8.06, 4.47, 1.94], [3.22, 0.24, 10.46], [6.82, 6.96, 10.28], [5.09, 1.93, 2.05], [4.9, 5.87, 2.48], [5.84, 9.47, 2.38], [2.19, 2.08, 5.59], [7.02, 10.46, 9.85], [2.58, 1.1, 7.99], [9.35, 5.23, 5.67], [1.81, 10.06, 2.61], [2.97, 6.92, 7.41]], "Fe": [[6.86, 1.42, 6.55], [10.47, 6.84, 5.18], [8.39, 0.63, 8.4], [3.3, 5.11, 8.41], [4.46, 3.89, 1.75], [4.78, 6.24, 6.79], [6.6, 3.06, 0.86], [2.99, 5.1, 3.32], [5.18, 7.59, 1.12], [4.37, 2.04, 0.18], [0.55, 5.37, 0.58], [1.2, 1.44, 3.94], [1.63, 2.85, 7.38], [5.0, 9.89, 10.39], [3.19, 0.81, 1.91], [9.03, 6.72, 7.06], [8.36, 0.41, 5.11], [8.43, 8.4, 5.3], [6.65, 4.65, 3.42], [9.63, 9.78, 6.87], [1.95, 7.03, 9.27], [4.21, 1.17, 6.61], [6.39, 5.47, 1.05], [0.19, 8.83, 9.78], [3.15, 4.11, 6.03], [8.31, 3.51, 5.39], [7.22, 5.8, 8.45], [8.99, 10.31, 0.24], [7.25, 5.72, 5.77], [1.25, 0.04, 0.47], [3.82, 2.82, 8.38], [1.23, 4.1, 9.37], [6.52, 0.71, 1.21], [7.92, 2.97, 8.16], [6.43, 7.88, 6.66], [2.54, 6.66, 5.27], [1.83, 0.16, 6.39], [4.8, 5.5, 4.57], [0.3, 8.85, 1.87], [6.99, 8.83, 0.71], [2.14, 1.86, 9.82], [10.19, 6.36, 9.1], [5.76, 10.05, 7.91], [0.55, 0.48, 8.45], [8.89, 5.65, 3.75], [2.74, 8.69, 0.6], [10.18, 1.79, 10.34], [3.09, 0.16, 4.39], [1.26, 5.53, 7.15], [9.72, 4.32, 7.44], [0.01, 0.77, 2.21], [2.8, 9.62, 8.72], [6.04, 1.71, 9.01], [3.64, 8.75, 6.36], [8.75, 2.2, 1.68], [5.36, 4.38, 9.62]], "Hf": [[8.98, 4.15, 10.23], [6.68, 7.34, 3.41], [8.06, 8.46, 8.79], [3.94, 2.63, 4.06], [3.17, 5.93, 0.68], [3.63, 8.24, 3.19], [0.77, 4.03, 4.66], [0.98, 8.2, 7.26], [8.34, 9.89, 2.82], [0.49, 9.37, 4.49], [0.9, 6.5, 2.85], [4.8, 7.58, 9.01], [5.69, 3.75, 6.74], [10.11, 1.75, 6.22], [1.54, 3.19, 1.61], [6.94, 2.05, 3.65], [8.92, 7.0, 1.09], [5.77, 9.89, 4.95]]}}, "density": {"method": "The volume that VASP's r²SCAN gave after the learned potential's quench.", "known_error": "Against 31 measured amorphous metals it was 3% high on average, and its root-mean-square error in a change was 9%.", "g_per_cm3": 9.44}}